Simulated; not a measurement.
{"formula": "W2NiB2", "space_group": "Immm", "property": "electric field gradients and quadrupole couplings", "method": {"name": "r²SCAN", "program": "our DFT code", "known_error": "In our tests on 74 crystals, 83 quadrupole couplings of various elements lay typically 10% from the measured ones, and within 25% four times in five, though small ones can be far off."}, "notes": ["The gradients are for atoms at rest. Vzz is the tensor's principal value of largest size. A coupling is the size of eQVzz/h, for the isotope's tabulated quadrupole moment Q (Stone, IAEA, INDC(NDS)-0833, 2021).", "Spin–orbit coupling is left out, which can move the gradients at and beside W. In our tests it moved some heavy elements' by next to nothing, and Bi's in Bi₂Se₃ by over half.", "The gradient at Ni is less sure than the known error says. In our repeats of gradients over 0.3 × 10²¹ V/m² that passed our other checks, our DFT code's and VASP's sizes differed by over a quarter at 17 of 48 sites of Ni and 12 of 44 of Ir, against 4% of all others.", "We haven't compared a gradient at W with measurement, so the known error doesn't cover it."], "caution": "Some of these results are doubtful; see the notes after them.", "structure": {"cell": {"a": 3.188, "b": 4.545, "c": 7.062}, "sites": [["W", "4i", 0, 0, 0.2995], ["Ni", "2b", 0, 0.5, 0.5], ["B", "4g", 0, 0.2962, 0]], "relaxed_in": "r²SCAN", "starting_structure": "a calculated one from the Materials Project"}, "values": {"sites": {"W": {"Vzz_1e21_V_per_m2": 5.43, "asymmetry": 0.88}, "Ni": {"Vzz_1e21_V_per_m2": 3.2, "asymmetry": 0.75, "isotope": "61Ni", "quadrupole_coupling_size_MHz": 12.5, "highest_NQR_line_MHz": 6.84}, "B": {"Vzz_1e21_V_per_m2": 0.51, "asymmetry": 0.59, "Vzz_axis": "along b (towards a neighbouring B)", "isotope": "11B", "quadrupole_coupling_size_MHz": 0.499, "highest_NQR_line_MHz": 0.264}}}, "ground_state": {"method": "r²SCAN", "program": "our DFT code", "energy_above_hull_meV_per_atom": 0, "magnetic_order": "none"}, "notes_on_the_results": {"notes": ["By Löwdin's projections, B's p orbital along the axis of Vzz holds 0.84 electrons, and the two across it 0.97 each on average. These counts move charge from anions to cations, so they compare only between sites with like neighbours, and to about 0.03 electron. So small an imbalance says little about the gradient.", "At W and Ni, a coarser mesh of k-points may change the gradient by up to a quarter, or by 0.04 × 10²¹ V/m² where it is small.", "Where the asymmetry is near 1, Vzz's sign and axis say little.", "The remaining notes are on the crystal's structure and ground state.", "Spin–orbit coupling takes the ground state's density of states at the Fermi level from 0.29 to 0.21 per eV per atom."]}, "run_times": {"this_property": ["Our DFT code, r²SCAN single point with electric field gradients (5 atoms, 8,232 k-points): 14 s on 16 vCPUs (AMD EPYC).", "Our DFT code, r²SCAN single point with electric field gradients (5 atoms, 3,600 k-points): 16 s on 4 vCPUs (AMD EPYC).", "Our DFT code, r²SCAN single point (5 atoms, 1,728 k-points): 18 s on 4 vCPUs (Intel Xeon).", "Together these used 6.0 vCPU-minutes."]}}